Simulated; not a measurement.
{"formula": "TiCoCuSn", "space_group": "F-43m", "property": "Mössbauer parameters", "of": {"nucleus": "119Sn"}, "method": {"name": "r²SCAN", "program": "dft", "known_error": "In our tests its isomer shifts missed 27 measured ones by 0.12 mm/s on average, and its splittings were typically a quarter off, and too large for tin(II)."}, "notes": ["The parameters are for atoms at rest. Velocities are for the γ ray of 23.87 keV. The splitting has the sign of eQVzz, for the excited level's tabulated quadrupole moment Q of −132 mb (Stone, IAEA, INDC(NDS)-0833, 2021).", "The hyperfine field rests on the calculated magnetic order, leaves out its orbital and dipolar parts, and isn't given as a value. At Sb in Pd₂MnSb it was 15% too large (Phys. Rev. C 13, OSTI 7362589).", "The isomer shift is against CaSnO₃ or SnO₂, from the density at the nucleus by a straight line that is fitted to the measured shifts of 27 sites. How well it ranks similar crystals hasn't been tested.", "Spin–orbit coupling is left out, which can move the gradients at and beside Sn. In our tests it moved some heavy elements' by next to nothing, and Bi's in Bi₂Se₃ by over half.", "The gradients are those of the magnetic state, whose order, uneven filling of the orbitals or slight distortion can give a site a gradient or an asymmetry that the structure's symmetry forbids.", "The remaining notes are on the crystal's structure and ground state.", "r²SCAN puts the magnetic metals Cr, Fe and Co too low in energy beside many of their compounds, so one that has been made can seem unstable, most of all where that element is among its competing phases.", "r²SCAN can choose the wrong magnetic order, or give one to a crystal that really has none."], "caution": "The crystal's structure or ground state is in some doubt; see the notes after the results.", "values": {"sites": {"Sn": {"isomer_shift_mm_per_s": 1.18, "quadrupole_splitting_mm_per_s": -0.05, "Vzz_1e21_V_per_m2": 0.57, "asymmetry": 0, "Vzz_axis": "along ⟨111⟩ (along its bonds to Co and Cu)", "contact_hyperfine_field_T": null}}}, "structure": {"cell": {"a": 6.112}, "sites": [["Ti", "4a", 0, 0, 0], ["Co", "4c", 0.25, 0.25, 0.25], ["Cu", "4d", 0.75, 0.75, 0.75], ["Sn", "4b", 0.5, 0.5, 0.5]], "relaxed_in": "r²SCAN", "starting_structure": "a calculated one from the Open Quantum Materials Database"}, "ground_state": {"method": "r²SCAN", "program": "dft", "energy_above_hull_meV_per_atom": 85, "magnetic_order": "antiferromagnetic"}, "notes_on_the_results": {"notes": ["At Sn the calculation gives a contact hyperfine field of size 2.2 T.", "By Löwdin's projections, Sn's valence shell holds 1.36 s and 3.46 p electrons, of which the p orbital along the axis of Vzz holds 1.15 electrons, and the two across it 1.15 each on average. These counts move charge from anions to cations, so they compare only between sites with like neighbours, and to about 0.03 electron. In our tests an imbalance of under 0.2 electron followed the gradient poorly. In a few test crystals an s electron was worth about +3.6 mm/s of shift, and a p electron −0.4.", "The structure's symmetry would allow no gradient at Sn, but the magnetic order, or a distortion too slight to be shown, breaks that symmetry.", "The remaining notes are on the crystal's structure and ground state.", "In its magnetic order, a distortion strains the crystal by up to 0.3% and shifts atoms by up to 0.01 Å, which is averaged out in the structure that is given.", "Calculated moments can open a gap as narrow as this crystal's in one that is really a metal, as r²SCAN's do in TaSe₂, though a real gap may also be wider."]}, "run_times": {"this_property": ["r²SCAN single point with electric field gradients (8 atoms, 2,048 k-points, spin-polarised): 1.7 min on 16 vCPUs (AMD EPYC).", "r²SCAN single point (8 atoms, 2,048 k-points, spin-polarised): 2.0 min on 16 vCPUs (AMD EPYC).", "Together these used 59 vCPU-minutes."]}}